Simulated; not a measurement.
{"formula": "Cr2CoIr8", "space_group": "C2/m", "property": "orbital make-up of the electronic states", "method": {"name": "r²SCAN, with Löwdin's projections of the states", "program": "our DFT code", "known_error": "In our tests on 61 crystals, our DFT code and VASP agreed within 0.05 eV on a centre and 1 point on a share nine times in ten, but another choice of orbitals often changes a share by 10 to 60% of itself, and typically moves a centre by 0.1 eV, or by 0.3 for an early metal's d and 0.7 for a metal's p."}, "notes": ["Our DFT code projects the states on free atoms' orbitals, made orthogonal by Löwdin's method, and our own script averages over energy, so counts and shares are approximate.", "A shell's centre is the mean energy of the middle 80% of its filled states, over all its element's atoms, and its marks are the means around their 10% and 90% points. Its count includes its share of the bonds, so a formally empty shell has one too.", "Energies are from the Fermi level, and states are counted down to −12 eV, or −17 for Cr 3d. A shell may have gaps between its marks, so its centre is a mean and needn't be a level. Weight in a distant band can pull a mark far out, and the centre too.", "Densities of states are of both spins, and are converged to about 5%, except beside narrow peaks and in dips. Those at the Fermi level are averaged over about 0.1 eV, so beside a steep edge they take in its tail.", "The rest of the states lies in shells that aren't named, such as most elements' outer s, or in no orbital, as between the atoms. Most metals' empty p shells aren't projected on, so their neighbours' counts and shares take in part of that weight.", "These states are calculated without spin–orbit coupling, which would split Ir 5d.", "The remaining notes are on the crystal's structure and ground state.", "r²SCAN puts the magnetic metals Cr, Fe and Co too low in energy beside many of their compounds, so one that has been made can seem unstable, most of all where that element is among its competing phases.", "r²SCAN can give a metal moments that are too large, or that the real one lacks, and can choose the wrong order."], "values": {"filled_shells": {"Cr 3d": {"electrons_per_atom": 5.0, "centre_eV": -2.39, "lower_mark_eV": -5.5, "upper_mark_eV": -0.6}, "Co 3d": {"electrons_per_atom": 7.6, "centre_eV": -2.95, "lower_mark_eV": -5.4, "upper_mark_eV": -0.8}, "Ir 5d": {"electrons_per_atom": 7.9, "centre_eV": -3.76, "lower_mark_eV": -6.5, "upper_mark_eV": -0.9}}, "states_at_the_fermi_level_per_eV_per_atom": 0.72, "mean_states_per_eV_per_atom_in_ranges_from_the_fermi_level": {"−1.5 to 0 eV": 1.04, "−0.3 to 0 eV": 0.77, "0 to 0.3 eV": 0.78, "0 to 1.5 eV": 0.93}, "shares_at_the_fermi_level_percent": {"Ir 5d": 66, "Cr 3d": 18, "Co 3d": 9, "the rest": 7}, "states_at_the_fermi_level_per_eV_per_atom_of_its_element": {"Cr 3d": 0.71, "Co 3d": 0.72, "Ir 5d": 0.65}}, "structure": {"cell": {"a": 13.678, "b": 3.806, "c": 6.002, "beta": 105.19}, "sites": [["Cr", "4i", 0.2704, 0, 0.3595], ["Co", "2a", 0, 0, 0], ["Ir", "4i", 0.0938, 0, 0.4555], ["Ir", "4i", 0.1816, 0, 0.9068], ["Ir", "4i", 0.3613, 0, 0.8136], ["Ir", "4i", 0.4545, 0, 0.2706]], "relaxed_in": "r²SCAN", "starting_structure": "a calculated one from the Alexandria database"}, "ground_state": {"method": "r²SCAN", "program": "our DFT code", "energy_above_hull_meV_per_atom": 75, "magnetic_order": "antiferromagnetic"}, "notes_on_the_results": {"notes": ["Within 1.5 eV of the Fermi level the density of states, per eV and atom and averaged over about 0.1 eV, is highest (1.28) at the lower end of that range. Within 1.5 eV of the Fermi level it is lowest (0.72) at the Fermi level."]}, "run_times": {"this_property": ["Our DFT code, r²SCAN single point with density of states (22 atoms, 162 k-points, 935-point k-mesh for the density of states, spin-polarised): 5.8 min on 16 vCPUs (Intel Xeon)."]}}